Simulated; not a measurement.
{"material": "amorphous Zn₅₀Ge₂₈W₁₇Al₅ oxide", "nominal_atomic_percent": {"Al": 1.89, "Ge": 10.59, "O": 62.19, "W": 6.43, "Zn": 18.9}, "how_its_cells_were_made": "The learned potential PET-MAD-S 1.6 cooled 6 melts of about 100 atoms (starting temperature 3000 to 3500 K) at 67 to 77 K/ps, with its pressure corrected to DFT's, to 45% of their starting temperature, and then to 300 K in a few ps. VASP, in r²SCAN+rVV10 without spin, then relaxed each glass's atoms and volume at 0 K. Springs kept the hot anions from pairing. So fast a quench leaves more disorder than a real glass has, and the composition may really crystallise or unmix.", "cell": "Number 5 of 6. One cell's values scatter about the glass's.", "atoms_in_the_cell": {"Al": 2, "Ge": 11, "O": 62, "W": 6, "Zn": 19}, "structure": {"method": "A learned potential's quench, last relaxed in r²SCAN+rVV10 by our DFT code.", "cubic_cell_side_angstrom": 11.048, "positions_angstrom": {"Al": [[1.26, 3.78, 5.88], [2.05, 6.74, 10.28]], "Ge": [[1.96, 9.76, 0.52], [10.14, 8.35, 4.18], [2.54, 5.08, 3.05], [2.61, 9.49, 6.38], [4.01, 4.61, 0.27], [0.14, 3.13, 9.07], [5.62, 8.7, 7.26], [3.85, 2.93, 5.23], [10.23, 9.49, 10.03], [8.74, 0.92, 8.91], [5.84, 0.94, 7.96]], "O": [[9.27, 8.1, 10.48], [9.69, 6.17, 1.11], [9.28, 3.98, 3.04], [1.63, 10.85, 6.9], [3.96, 4.73, 2.05], [3.97, 9.52, 7.55], [2.39, 9.84, 2.18], [2.39, 5.25, 6.57], [6.34, 2.01, 6.66], [2.62, 2.67, 6.47], [4.78, 8.22, 2.35], [9.67, 9.06, 5.77], [6.92, 3.81, 8.61], [2.71, 10.81, 10.39], [7.02, 5.79, 6.68], [10.88, 9.43, 8.43], [7.41, 10.32, 1.59], [6.82, 5.42, 2.78], [9.69, 6.49, 7.51], [8.14, 5.88, 9.88], [1.74, 7.97, 6.68], [5.33, 5.71, 0.03], [5.17, 9.98, 10.94], [1.0, 5.14, 2.32], [8.28, 3.67, 6.14], [1.57, 2.21, 9.37], [0.25, 5.14, 5.24], [7.02, 1.29, 9.29], [9.27, 6.81, 4.32], [9.01, 10.74, 10.08], [2.58, 3.81, 4.32], [9.65, 2.32, 9.32], [10.68, 4.51, 10.09], [4.26, 1.22, 8.55], [9.06, 0.53, 7.19], [4.51, 2.98, 10.86], [6.79, 2.62, 3.42], [1.84, 1.39, 2.88], [0.16, 2.55, 4.98], [0.4, 6.97, 9.77], [0.22, 9.79, 0.36], [3.25, 9.63, 4.79], [3.02, 6.93, 8.82], [6.93, 8.43, 6.11], [6.82, 7.88, 0.91], [2.66, 8.23, 10.97], [7.53, 3.41, 0.74], [0.75, 8.03, 3.92], [2.99, 6.51, 3.95], [7.8, 0.34, 4.59], [4.78, 4.86, 7.99], [6.38, 10.41, 7.44], [4.29, 1.4, 4.6], [5.61, 8.04, 8.89], [2.48, 5.13, 10.74], [5.15, 4.04, 5.59], [9.42, 9.13, 2.8], [9.94, 1.31, 2.56], [0.14, 10.85, 4.6], [4.61, 7.27, 6.39], [0.21, 3.67, 7.41], [5.1, 10.84, 2.64]], "W": [[3.7, 6.11, 7.4], [6.57, 4.13, 6.91], [7.62, 3.86, 2.47], [9.81, 6.11, 10.41], [5.78, 9.56, 1.48], [0.27, 1.31, 3.7]], "Zn": [[10.76, 10.47, 6.69], [8.66, 8.13, 1.38], [10.49, 5.45, 3.42], [3.3, 1.58, 10.33], [9.85, 4.83, 6.57], [8.25, 1.8, 5.76], [2.42, 1.3, 7.79], [8.69, 10.93, 2.86], [0.12, 7.63, 7.75], [8.41, 7.12, 6.15], [1.4, 6.71, 5.18], [7.93, 10.07, 6.02], [3.25, 0.09, 3.45], [6.44, 3.04, 10.29], [6.04, 0.91, 3.96], [2.87, 8.32, 3.3], [5.53, 6.5, 1.9], [6.54, 6.96, 10.15], [3.95, 9.21, 9.59]]}}, "density": {"method": "The volume that VASP's r²SCAN+rVV10 gave after the learned potential's quench.", "known_error": "It was 4% from the measured density (root mean square) in 45 oxide glasses and dense films.", "g_per_cm3": 5.16}, "thermal_conductivity": {"method": "Calculated by the harmonic theory of Allen and Feldman, in r²SCAN+rVV10 without spin, by our plane-wave PAW DFT code. That relaxed the cell's atoms again at its volume, to 0.003 eV/Å, and found its force constants by perturbation theory, at 500 eV and Γ. They were interpolated to 4×4×4 wavevectors, with the long-ranged forces of the Born charges. A mode's diffusivity sums its couplings to the others by the heat flux, and we gave that sum's delta function a Gaussian's standard deviation of 1 meV, which is four spacings of the lower half of the modes. The modes have Bose–Einstein statistics, and the structure is frozen at every temperature. Anharmonicity, the long free paths of sound waves, any electrons' heat and a film's interfaces are left out.", "known_error": "It usually reads low, and it failed its check on films. For about 55 bulk oxide glasses at room temperature, it gave a median 0.8 of the measured value, and 0.65 to 1.1 for eight in ten. About a quarter of those were measured as diffusivities, which we multiplied by our own heat capacities. For 19 oxide and nitride films the median was 0.8 too, but that range was 0.5 to 1.6, and it predicted the changes between one laboratory's films no better than assuming none. In–Zn and In–Ga–Zn oxides read 0.45 to 0.75, and no oxide of Hf or Zr could be checked. Other temperatures are nearly unchecked, and the cold values can be much lower still, as Si₃N₄'s was at 100 K.", "at_300_k_w_per_m_k": 0.64, "along_x_y_and_z_at_300_k_w_per_m_k": [0.676, 0.729, 0.516], "by_temperature_w_per_m_k": {"100 K": 0.393, "150 K": 0.499, "200 K": 0.564, "250 K": 0.608, "300 K": 0.64, "400 K": 0.681, "500 K": 0.705, "600 K": 0.719}}, "dielectric_response": {"method": "Perturbation theory in r²SCAN+rVV10 by our DFT code, on a shifted 2×2×2 mesh, with the ions' part from the harmonic modes at Γ. One soft mode can dominate that part in a cell.", "known_error": "These weren't themselves checked against measurements. In 356 oxide cells both constants were a median 2% above those of a method in VASP, whose static constant erred by about 25% against measured oxides. That one was 1.6 to 1.8 times too high for five of nine films with much La or Zr, and only 0.4 to 0.6 of the four highest measured constants, those of Nb₂O₅, SrTa₂O₆, LaLuO₃ and a bismuth borate.", "electronic_dielectric_constant": 3.39, "static_dielectric_constant": 11.3, "mean_born_charges_e": {"Al": 3.19, "Ge": 3.38, "O": -1.83, "W": 4.64, "Zn": 2.22}}, "run_times": ["r²SCAN+rVV10 relaxation, perturbation theory with a field and Allen–Feldman sums in our DFT code (100 atoms): 624 s on 16 vCPUs (AMD EPYC)."]}